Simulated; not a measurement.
{"material": "amorphous MgTiO₃ on Si", "family": "amorphous insulators on silicon, germanium and other cubic channels", "design": {"channel": "Si", "host": "Mg", "guest": "Ti", "share": 0.5, "nitrogen": 0}, "what": "one periodic stack of amorphous MgTiO₃ and Si(001), with two interfaces", "formula": "Mg25Ti25O91Si88", "method": "A stack is periodic, with two abrupt interfaces on Si(001), and has no native oxide, interlayer, hydrogen or fixed charge. The insulator has just enough extra anions to take the electrons of the faces' cut bonds. The insulator was melted and quenched between the faces by the learned potential PET-MAD, with every mass set to 25 u, under restraints that keep the channel whole, its back bonds free of anions, the anions apart and the film unpolarised. Then r²SCAN relaxed it for up to about eight steps at one k-point, with the channel's inner planes held, and lined up the two sides by the potentials at their atoms. The insulator's edges are medians over 6 cells of the glass alone, which PET-MAD quenched and r²SCAN relaxed. They are from PBE0 with 1/ε∞ of exact exchange, in one snapshot of PET-MAD's zero-point and 300 K vibrations. The channel's edges are HSE06's at r²SCAN's lattice, with the valence edge raised as spin–orbit coupling raises r²SCAN's. The code is our DFT code, but for the channel's lattice and spin–orbit shift and the glass's ε∞, which are VASP's.", "check_against_measurements": {"summary": "This method failed its check, against internal photoemission from one group on 12 channels and photoemission from seven groups on silicon. Between channels, a change in the insulator's conduction edge over the channel's valence edge was 0.68 eV off (root mean square), where 0.5 was allowed and predicting no change gives 0.70. A change of insulator was 0.69 eV off for electrons, against 0.64, and 0.87 for holes, against 0.92. Without silica, both were about twice as far off as predicting no change. Against internal photoemission, the conduction edges of insulators other than silica lay 0.5 eV too low on silicon, on average, and 0.5 eV too high on germanium. Barriers for holes were 0.7 eV too high on average, and Al₂O₃'s and HfO₂'s on silicon 0.9 to 2.3 eV too high. Nine of the alloy channels weren't compared, SiGe among them. The channel's gap, which the barrier for electrons subtracts, is unchecked, as are the density, the permittivity and the bonds.", "properties": {}}, "caveats": ["The potential feels no long-range field, and it sets where the ions near the interface end up, and so the interface's dipole. Melting eight pairs again in r²SCAN moved their mean barriers by up to 0.7 eV, and the standard errors leave that out.", "A stack has a gap if r²SCAN gives it over 0.3 eV at its one k-point. The others are averaged in, and the mean is unsound if they are the majority.", "By our own rule, a cell is partly crystallised if its cations' strongest Bragg peak is over half a perfect crystal's. Glassy ones have 0.15 to 0.4 of it, and some lie between.", "The hybrid's gaps of these glasses can miss those of real films by about 2 eV either way. Silica's is 9.9 eV against a measured 8.9 (Afanas'ev and Stesmans, 2000)."], "against_photoemission": "This very pair wasn't compared. In the check's MgO on Si, the insulator's conduction edge over the channel's valence edge is 0.80 eV below one group's measured value, and the barrier for holes is 0.31 eV above what follows from that group's gap of the insulator. In the check's TiO₂ on Si, the barrier for holes is 1.13 eV above one group's measured value. This design may miss by another amount.", "this_stack": {"electron_barrier_ev": 0.604, "hole_barrier_ev": 3.515, "r2scan_gap_at_one_k_point_ev": 0.045}, "mean_of_all_stacks": {"electron_barrier_ev": 0.495, "hole_barrier_ev": 3.624, "percent_with_a_gap": 60.0}, "partly_crystallised": false, "strongest_bragg_peak_of_the_cations": 0.253, "mean_atom_of_the_channel_faces": {"bonds_to_insulator_anions": 1.875, "bonds_to_insulator_cations": 0.062, "bonds_along_the_face": 0.125, "share_with_under_four_bonds": 0.0}, "largest_force_left_ev_angstrom": 0.084, "quench_ps": 13.8, "structure_from_learned_potential": {"lattice_angstrom": [[10.88, 0.0, 0.0], [0.0, 10.88, 0.0], [0.0, 0.0, 31.648]], "sites_fractional": [["Si", 0.0293, 0.019, 0.4271], ["Si", 0.226, 0.2337, 0.431], ["Si", 0.021, 0.5264, 0.4313], ["Si", 0.2456, 0.7288, 0.4335], ["Si", 0.5191, 0.0178, 0.4359], ["Si", 0.7365, 0.2173, 0.4373], ["Si", 0.5245, 0.5175, 0.4406], ["Si", 0.7226, 0.7327, 0.4334], ["Si", 0.123, 0.3783, 0.3871], ["Si", 0.3794, 0.128, 0.391], ["Si", 0.1387, 0.8729, 0.3882], ["Si", 0.3848, 0.6176, 0.3908], ["Si", 0.6317, 0.3744, 0.3949], ["Si", 0.8757, 0.1224, 0.3881], ["Si", 0.6205, 0.8764, 0.3892], ["Si", 0.873, 0.6306, 0.3901], ["Si", 0.9974, 0.2518, 0.3444], ["Si", 0.2572, 0.0032, 0.345], ["Si", 0.0013, 0.7528, 0.3456], ["Si", 0.2538, 0.5007, 0.345], ["Si", 0.5033, 0.2551, 0.3473], ["Si", 0.7497, 0.9971, 0.345], ["Si", 0.4983, 0.75, 0.3454], ["Si", 0.7515, 0.4982, 0.347], ["Si", 0.125, 0.125, 0.3008], ["Si", 0.375, 0.375, 0.3008], ["Si", 0.125, 0.625, 0.3008], ["Si", 0.375, 0.875, 0.3008], ["Si", 0.625, 0.125, 0.3008], ["Si", 0.875, 0.375, 0.3008], ["Si", 0.625, 0.625, 0.3008], ["Si", 0.875, 0.875, 0.3008], ["Si", 0.0, 0.0, 0.2578], ["Si", 0.25, 0.25, 0.2578], ["Si", 0.0, 0.5, 0.2578], ["Si", 0.25, 0.75, 0.2578], ["Si", 0.5, 0.0, 0.2578], ["Si", 0.75, 0.25, 0.2578], ["Si", 0.5, 0.5, 0.2578], ["Si", 0.75, 0.75, 0.2578], ["Si", 0.125, 0.375, 0.2149], ["Si", 0.375, 0.125, 0.2149], ["Si", 0.125, 0.875, 0.2149], ["Si", 0.375, 0.625, 0.2149], ["Si", 0.625, 0.375, 0.2149], ["Si", 0.875, 0.125, 0.2149], ["Si", 0.625, 0.875, 0.2149], ["Si", 0.875, 0.625, 0.2149], ["Si", 0.0, 0.25, 0.1719], ["Si", 0.25, 0.0, 0.1719], ["Si", 0.0, 0.75, 0.1719], ["Si", 0.25, 0.5, 0.1719], ["Si", 0.5, 0.25, 0.1719], ["Si", 0.75, 0.0, 0.1719], ["Si", 0.5, 0.75, 0.1719], ["Si", 0.75, 0.5, 0.1719], ["Si", 0.125, 0.125, 0.1289], ["Si", 0.375, 0.375, 0.1289], ["Si", 0.125, 0.625, 0.1289], ["Si", 0.375, 0.875, 0.1289], ["Si", 0.625, 0.125, 0.1289], ["Si", 0.875, 0.375, 0.1289], ["Si", 0.625, 0.625, 0.1289], ["Si", 0.875, 0.875, 0.1289], ["Si", 0.997, 0.0049, 0.0851], ["Si", 0.2465, 0.2519, 0.0849], ["Si", 0.0041, 0.4998, 0.0867], ["Si", 0.2573, 0.7428, 0.0889], ["Si", 0.5015, 0.9973, 0.0861], ["Si", 0.7513, 0.249, 0.0856], ["Si", 0.5042, 0.4986, 0.0847], ["Si", 0.7502, 0.7494, 0.0843], ["Si", 0.1267, 0.3815, 0.0407], ["Si", 0.3747, 0.1245, 0.0449], ["Si", 0.1315, 0.8706, 0.0509], ["Si", 0.3787, 0.6249, 0.0429], ["Si", 0.6319, 0.3759, 0.0416], ["Si", 0.8763, 0.1328, 0.0395], ["Si", 0.6258, 0.8753, 0.0408], ["Si", 0.8807, 0.622, 0.0434], ["Si", 0.963, 0.3031, 0.998], ["Si", 0.2652, 0.9752, 0.0059], ["Si", 0.0331, 0.7325, 0.0057], ["Si", 0.2405, 0.5234, 0.9962], ["Si", 0.513, 0.2333, 0.0015], ["Si", 0.7261, 0.0254, 0.9974], ["Si", 0.4773, 0.7694, 0.9978], ["Si", 0.7919, 0.4699, 0.9989], ["O", 0.6497, 0.3892, 0.7477], ["Mg", 0.6122, 0.3463, 0.686], ["O", 0.9424, 0.5382, 0.8812], ["O", 0.5262, 0.844, 0.5713], ["Ti", 0.5766, 0.4672, 0.8393], ["O", 0.611, 0.0724, 0.7821], ["Ti", 0.7821, 0.4065, 0.7795], ["Mg", 0.0823, 0.1757, 0.9083], ["Mg", 0.7547, 0.958, 0.7911], ["O", 0.1032, 0.042, 0.6041], ["O", 0.1083, 0.4486, 0.7115], ["O", 0.5409, 0.9529, 0.6878], ["O", 0.171, 0.8466, 0.8063], ["O", 0.989, 0.8471, 0.6207], ["Mg", 0.8159, 0.9736, 0.8959], ["Ti", 0.6245, 0.1685, 0.8291], ["Mg", 0.4012, 0.8503, 0.5173], ["O", 0.2821, 0.37, 0.7828], ["O", 0.6188, 0.1294, 0.9941], ["Mg", 0.6393, 0.0686, 0.6501], ["O", 0.4274, 0.4951, 0.72], ["O", 0.1945, 0.4875, 0.5383], ["O", 0.9648, 0.2442, 0.8644], ["O", 0.9314, 0.3201, 0.6697], ["Ti", 0.878, 0.1801, 0.5315], ["O", 0.4769, 0.5589, 0.7984], ["Ti", 0.9354, 0.7006, 0.8694], ["Ti", 0.9431, 0.1529, 0.8107], ["Mg", 0.5173, 0.7338, 0.8312], ["O", 0.0978, 0.1846, 0.7992], ["O", 0.6865, 0.7124, 0.6396], ["Ti", 0.4432, 0.3623, 0.7598], ["Mg", 0.9374, 0.8646, 0.6846], ["O", 0.0815, 0.9246, 0.7226], ["Ti", 0.7761, 0.6971, 0.7777], ["Mg", 0.3524, 0.3816, 0.5173], ["O", 0.1731, 0.0149, 0.968], ["O", 0.7456, 0.5405, 0.9582], ["O", 0.2478, 0.2173, 0.6517], ["O", 0.2854, 0.7526, 0.4831], ["O", 0.8542, 0.827, 0.7434], ["O", 0.8008, 0.2403, 0.4833], ["O", 0.481, 0.3821, 0.6413], ["Mg", 0.3104, 0.4957, 0.8317], ["O", 0.6246, 0.629, 0.4509], ["Ti", 0.6774, 0.8179, 0.5945], ["O", 0.304, 0.4923, 0.9516], ["O", 0.0765, 0.6888, 0.749], ["O", 0.1297, 0.6305, 0.4459], ["Ti", 0.756, 0.6126, 0.6791], ["Ti", 0.964, 0.7148, 0.5841], ["Mg", 0.2479, 0.2411, 0.828], ["Mg", 0.4202, 0.9623, 0.5997], ["O", 0.0707, 0.3474, 0.6078], ["O", 0.5197, 0.7058, 0.9539], ["Ti", 0.0043, 0.582, 0.7175], ["O", 0.3323, 0.0854, 0.8152], ["O", 0.8307, 0.2333, 0.5821], ["Mg", 0.0958, 0.362, 0.5005], ["O", 0.6262, 0.1193, 0.448], ["Ti", 0.4027, 0.8693, 0.6948], ["O", 0.6708, 0.7973, 0.804], ["Mg", 0.9086, 0.0207, 0.6083], ["O", 0.1239, 0.1265, 0.4432], ["O", 0.2542, 0.9226, 0.898], ["O", 0.1449, 0.6923, 0.5906], ["O", 0.4292, 0.6989, 0.6818], ["O", 0.8609, 0.2211, 0.7624], ["O", 0.5251, 0.1075, 0.8717], ["Ti", 0.3919, 0.2547, 0.6212], ["O", 0.085, 0.7698, 0.8864], ["O", 0.3156, 0.6513, 0.865], ["O", 0.9411, 0.9859, 0.7992], ["O", 0.4675, 0.4682, 0.4836], ["O", 0.9959, 0.0143, 0.9037], ["Mg", 0.4263, 0.587, 0.9129], ["O", 0.7686, 0.0802, 0.8448], ["O", 0.42, 0.7919, 0.7544], ["O", 0.7125, 0.3354, 0.8315], ["O", 0.6526, 0.6602, 0.7275], ["Mg", 0.3413, 0.3321, 0.9166], ["O", 0.9848, 0.4753, 0.4769], ["O", 0.2272, 0.4853, 0.6398], ["Ti", 0.1352, 0.5105, 0.5931], ["O", 0.9234, 0.6687, 0.6744], ["Ti", 0.0096, 0.405, 0.8532], ["O", 0.9069, 0.0451, 0.6735], ["Mg", 0.6856, 0.6711, 0.9231], ["O", 0.7325, 0.9583, 0.6163], ["Mg", 0.1523, 0.2019, 0.5792], ["Ti", 0.4876, 0.6455, 0.7366], ["Mg", 0.1886, 0.0636, 0.694], ["Mg", 0.8745, 0.3835, 0.6145], ["O", 0.8106, 0.7804, 0.8943], ["Mg", 0.3222, 0.9277, 0.7837], ["Ti", 0.2427, 0.7975, 0.857], ["O", 0.283, 0.9093, 0.5629], ["O", 0.3243, 0.2749, 0.5691], ["Ti", 0.096, 0.9099, 0.9272], ["O", 0.3344, 0.0008, 0.7272], ["O", 0.0157, 0.763, 0.5286], ["O", 0.8099, 0.7695, 0.5621], ["O", 0.8734, 0.0098, 0.5435], ["O", 0.0264, 0.2708, 0.9544], ["O", 0.2499, 0.3015, 0.476], ["O", 0.1752, 0.399, 0.8597], ["Mg", 0.3883, 0.5287, 0.6605], ["O", 0.919, 0.7276, 0.8129], ["O", 0.2895, 0.9091, 0.6482], ["Ti", 0.1128, 0.3288, 0.6675], ["O", 0.7357, 0.4659, 0.6578], ["O", 0.7622, 0.9761, 0.9528], ["O", 0.9727, 0.4128, 0.7976], ["O", 0.4438, 0.2783, 0.9614], ["O", 0.4006, 0.872, 0.8413], ["O", 0.7273, 0.551, 0.8084], ["O", 0.852, 0.5449, 0.7395], ["Ti", 0.3695, 0.0444, 0.8673], ["Ti", 0.8766, 0.1875, 0.7001], ["O", 0.0026, 0.8187, 0.9657], ["O", 0.0887, 0.2091, 0.7103], ["Ti", 0.0271, 0.8533, 0.7695], ["O", 0.0376, 0.2224, 0.5314], ["O", 0.4657, 0.9595, 0.4777], ["O", 0.5836, 0.6129, 0.8749], ["O", 0.486, 0.1161, 0.6209], ["O", 0.461, 0.2489, 0.7208], ["O", 0.5028, 0.3053, 0.8115], ["O", 0.1323, 0.6281, 0.9905], ["Ti", 0.8924, 0.869, 0.509], ["Mg", 0.5038, 0.0834, 0.7331], ["Ti", 0.1721, 0.8899, 0.6037], ["O", 0.2667, 0.1777, 0.8895], ["Mg", 0.1092, 0.3281, 0.7596], ["O", 0.9756, 0.9531, 0.4693], ["O", 0.9568, 0.5478, 0.5944], ["O", 0.3701, 0.8751, 0.9899], ["Mg", 0.1519, 0.653, 0.5099], ["O", 0.4413, 0.4321, 0.876], ["O", 0.7106, 0.1922, 0.6871], ["O", 0.7761, 0.7996, 0.4758]]}, "structure_after_r2scan": {"lattice_angstrom": [[10.88, 0.0, 0.0], [0.0, 10.88, 0.0], [0.0, 0.0, 31.648]], "sites_fractional": [["Si", 0.0222, 0.0171, 0.4256], ["Si", 0.2187, 0.2338, 0.4292], ["Si", 0.0147, 0.5229, 0.4293], ["Si", 0.2364, 0.7244, 0.4332], ["Si", 0.5133, 0.0141, 0.4336], ["Si", 0.7319, 0.2137, 0.4349], ["Si", 0.5174, 0.5149, 0.4378], ["Si", 0.7146, 0.7319, 0.4301], ["Si", 0.1193, 0.3785, 0.3849], ["Si", 0.3746, 0.1284, 0.39], ["Si", 0.1343, 0.8707, 0.3878], ["Si", 0.3779, 0.6174, 0.3898], ["Si", 0.6288, 0.3722, 0.3937], ["Si", 0.8716, 0.1216, 0.3863], ["Si", 0.615, 0.8752, 0.3864], ["Si", 0.8696, 0.6308, 0.3886], ["Si", 0.9955, 0.2497, 0.3437], ["Si", 0.2544, 0.001, 0.3452], ["Si", 0.9998, 0.7515, 0.3452], ["Si", 0.2517, 0.4994, 0.3444], ["Si", 0.5017, 0.2531, 0.3469], ["Si", 0.7472, 0.9957, 0.3442], ["Si", 0.4944, 0.7468, 0.3446], ["Si", 0.7492, 0.4968, 0.3466], ["Si", 0.125, 0.125, 0.3008], ["Si", 0.375, 0.375, 0.3008], ["Si", 0.125, 0.625, 0.3008], ["Si", 0.375, 0.875, 0.3008], ["Si", 0.625, 0.125, 0.3008], ["Si", 0.875, 0.375, 0.3008], ["Si", 0.625, 0.625, 0.3008], ["Si", 0.875, 0.875, 0.3008], ["Si", 0.0, 0.0, 0.2578], ["Si", 0.25, 0.25, 0.2578], ["Si", 0.0, 0.5, 0.2578], ["Si", 0.25, 0.75, 0.2578], ["Si", 0.5, 0.0, 0.2578], ["Si", 0.75, 0.25, 0.2578], ["Si", 0.5, 0.5, 0.2578], ["Si", 0.75, 0.75, 0.2578], ["Si", 0.125, 0.375, 0.2149], ["Si", 0.375, 0.125, 0.2149], ["Si", 0.125, 0.875, 0.2149], ["Si", 0.375, 0.625, 0.2149], ["Si", 0.625, 0.375, 0.2149], ["Si", 0.875, 0.125, 0.2149], ["Si", 0.625, 0.875, 0.2149], ["Si", 0.875, 0.625, 0.2149], ["Si", 0.0, 0.25, 0.1719], ["Si", 0.25, 0.0, 0.1719], ["Si", 0.0, 0.75, 0.1719], ["Si", 0.25, 0.5, 0.1719], ["Si", 0.5, 0.25, 0.1719], ["Si", 0.75, 0.0, 0.1719], ["Si", 0.5, 0.75, 0.1719], ["Si", 0.75, 0.5, 0.1719], ["Si", 0.125, 0.125, 0.1289], ["Si", 0.375, 0.375, 0.1289], ["Si", 0.125, 0.625, 0.1289], ["Si", 0.375, 0.875, 0.1289], ["Si", 0.625, 0.125, 0.1289], ["Si", 0.875, 0.375, 0.1289], ["Si", 0.625, 0.625, 0.1289], ["Si", 0.875, 0.875, 0.1289], ["Si", 0.9967, 0.0044, 0.0847], ["Si", 0.2467, 0.2516, 0.0842], ["Si", 0.0037, 0.5002, 0.0862], ["Si", 0.2564, 0.7438, 0.088], ["Si", 0.4995, 0.9979, 0.0851], ["Si", 0.7509, 0.2482, 0.0852], ["Si", 0.5033, 0.4987, 0.0841], ["Si", 0.7493, 0.7496, 0.0838], ["Si", 0.1227, 0.3783, 0.0396], ["Si", 0.3719, 0.1233, 0.0425], ["Si", 0.1287, 0.8694, 0.049], ["Si", 0.3759, 0.6235, 0.0413], ["Si", 0.6306, 0.3747, 0.0409], ["Si", 0.8754, 0.1314, 0.0384], ["Si", 0.6216, 0.873, 0.0396], ["Si", 0.8767, 0.6194, 0.0423], ["Si", 0.9583, 0.3025, 0.9972], ["Si", 0.2614, 0.9727, 0.0034], ["Si", 0.0307, 0.7275, 0.0051], ["Si", 0.2353, 0.5209, 0.9958], ["Si", 0.5155, 0.2308, 0.9999], ["Si", 0.7244, 0.0224, 0.9972], ["Si", 0.4712, 0.7691, 0.9958], ["Si", 0.7897, 0.466, 0.9982], ["O", 0.646, 0.3752, 0.7449], ["Mg", 0.6001, 0.3391, 0.6848], ["O", 0.9245, 0.5292, 0.8768], ["O", 0.5108, 0.8324, 0.5723], ["Ti", 0.5668, 0.4568, 0.8398], ["O", 0.5972, 0.0608, 0.7804], ["Ti", 0.7713, 0.3958, 0.7793], ["Mg", 0.0718, 0.1659, 0.9101], ["Mg", 0.7389, 0.948, 0.7929], ["O", 0.0849, 0.0355, 0.6024], ["O", 0.0983, 0.4291, 0.7072], ["O", 0.5208, 0.9444, 0.6823], ["O", 0.1629, 0.8398, 0.8043], ["O", 0.9732, 0.8362, 0.6189], ["Mg", 0.8082, 0.9681, 0.8961], ["Ti", 0.6114, 0.1588, 0.8276], ["Mg", 0.391, 0.8533, 0.5172], ["O", 0.2704, 0.3589, 0.7804], ["O", 0.6202, 0.128, 0.99], ["Mg", 0.6198, 0.0621, 0.6463], ["O", 0.4247, 0.4843, 0.7172], ["O", 0.1816, 0.4871, 0.5351], ["O", 0.9565, 0.2317, 0.8623], ["O", 0.9122, 0.2932, 0.6664], ["Ti", 0.8668, 0.1802, 0.531], ["O", 0.4662, 0.5491, 0.7966], ["Ti", 0.9256, 0.6932, 0.8694], ["Ti", 0.9323, 0.1372, 0.8098], ["Mg", 0.5034, 0.7224, 0.8328], ["O", 0.0868, 0.1698, 0.7968], ["O", 0.6952, 0.7126, 0.6408], ["Ti", 0.4307, 0.352, 0.7583], ["Mg", 0.9241, 0.8463, 0.6838], ["O", 0.0679, 0.9012, 0.7206], ["Ti", 0.7658, 0.6874, 0.7777], ["Mg", 0.3404, 0.3845, 0.5157], ["O", 0.1673, 0.0119, 0.9647], ["O", 0.7444, 0.5289, 0.9552], ["O", 0.2305, 0.2128, 0.647], ["O", 0.2772, 0.7528, 0.4822], ["O", 0.8437, 0.8034, 0.7407], ["O", 0.7947, 0.2362, 0.4809], ["O", 0.4725, 0.3731, 0.6387], ["Mg", 0.3, 0.4891, 0.8306], ["O", 0.6182, 0.6263, 0.4462], ["Ti", 0.6649, 0.8118, 0.5945], ["O", 0.2956, 0.4849, 0.9501], ["O", 0.0724, 0.669, 0.7506], ["O", 0.1222, 0.6255, 0.4456], ["Ti", 0.7533, 0.6034, 0.6805], ["Ti", 0.9462, 0.7095, 0.5796], ["Mg", 0.2324, 0.2337, 0.8281], ["Mg", 0.4042, 0.9472, 0.6032], ["O", 0.0608, 0.35, 0.6085], ["O", 0.5123, 0.7024, 0.9514], ["Ti", 0.9975, 0.5661, 0.7186], ["O", 0.3194, 0.0796, 0.8154], ["O", 0.8126, 0.2417, 0.5789], ["Mg", 0.084, 0.3596, 0.4999], ["O", 0.6226, 0.1138, 0.4438], ["Ti", 0.3883, 0.8559, 0.695], ["O", 0.6563, 0.786, 0.8028], ["Mg", 0.8949, 0.0068, 0.6075], ["O", 0.118, 0.1251, 0.4399], ["O", 0.2455, 0.9161, 0.8958], ["O", 0.1268, 0.6958, 0.5809], ["O", 0.4229, 0.691, 0.6807], ["O", 0.8478, 0.2022, 0.761], ["O", 0.5154, 0.0978, 0.87], ["Ti", 0.3786, 0.2495, 0.6187], ["O", 0.0778, 0.7608, 0.884], ["O", 0.3153, 0.6466, 0.8625], ["O", 0.9276, 0.9708, 0.7955], ["O", 0.4585, 0.4666, 0.4807], ["O", 0.9894, 0.004, 0.9004], ["Mg", 0.4176, 0.5783, 0.9137], ["O", 0.759, 0.0705, 0.8425], ["O", 0.4081, 0.7827, 0.7526], ["O", 0.7007, 0.3271, 0.8312], ["O", 0.6421, 0.649, 0.7266], ["Mg", 0.3351, 0.3242, 0.9186], ["O", 0.97, 0.4612, 0.472], ["O", 0.2352, 0.5123, 0.63], ["Ti", 0.1257, 0.5093, 0.5905], ["O", 0.9249, 0.6503, 0.6744], ["Ti", 0.9944, 0.3938, 0.8514], ["O", 0.8856, 0.0256, 0.673], ["Mg", 0.6781, 0.6629, 0.9241], ["O", 0.7154, 0.9582, 0.6114], ["Mg", 0.1403, 0.1992, 0.5798], ["Ti", 0.4789, 0.634, 0.7371], ["Mg", 0.1724, 0.0381, 0.696], ["Mg", 0.8621, 0.383, 0.6138], ["O", 0.7985, 0.7735, 0.8918], ["Mg", 0.3174, 0.9218, 0.7839], ["Ti", 0.2348, 0.7909, 0.8561], ["O", 0.2701, 0.9072, 0.5628], ["O", 0.3116, 0.2752, 0.567], ["Ti", 0.0871, 0.9022, 0.9271], ["O", 0.3233, 0.992, 0.727], ["O", 0.9913, 0.7568, 0.5224], ["O", 0.7914, 0.77, 0.5586], ["O", 0.8629, 0.0103, 0.5426], ["O", 0.0148, 0.2748, 0.9514], ["O", 0.2397, 0.302, 0.474], ["O", 0.1584, 0.3955, 0.8542], ["Mg", 0.3876, 0.5239, 0.6581], ["O", 0.9092, 0.7182, 0.8121], ["O", 0.2691, 0.8977, 0.6484], ["Ti", 0.089, 0.3032, 0.6677], ["O", 0.7274, 0.4609, 0.6565], ["O", 0.7605, 0.968, 0.9527], ["O", 0.9599, 0.3977, 0.7944], ["O", 0.4523, 0.276, 0.958], ["O", 0.392, 0.8666, 0.8395], ["O", 0.7138, 0.5393, 0.8059], ["O", 0.8413, 0.5324, 0.7377], ["Ti", 0.357, 0.0394, 0.8676], ["Ti", 0.8541, 0.1669, 0.6999], ["O", 0.9943, 0.809, 0.9634], ["O", 0.0721, 0.1853, 0.7091], ["Ti", 0.0181, 0.836, 0.7698], ["O", 0.0271, 0.221, 0.5315], ["O", 0.4601, 0.9548, 0.4753], ["O", 0.5769, 0.5985, 0.8742], ["O", 0.468, 0.1086, 0.6167], ["O", 0.447, 0.2407, 0.7183], ["O", 0.4946, 0.2918, 0.8082], ["O", 0.1306, 0.6275, 0.9867], ["Ti", 0.875, 0.8713, 0.5068], ["Mg", 0.4928, 0.0752, 0.7306], ["Ti", 0.1548, 0.8835, 0.6023], ["O", 0.2555, 0.1746, 0.8888], ["Mg", 0.0985, 0.3125, 0.7584], ["O", 0.964, 0.9549, 0.4677], ["O", 0.9412, 0.5458, 0.5906], ["O", 0.3647, 0.8742, 0.9847], ["Mg", 0.1447, 0.6612, 0.5123], ["O", 0.4267, 0.421, 0.873], ["O", 0.6907, 0.1791, 0.6849], ["O", 0.7598, 0.8062, 0.472]]}, "definitions": "The barrier for holes is the channel's valence edge less the insulator's, and that for electrons is the insulator's conduction edge less the channel's. By our own rule, the glass's valence edge passes over one filled level for every 20 anions, which in oxides usually puts it 0.2 to 0.7 eV under the highest, and with nitrogen can put it further. Its conduction edge passes over up to as many empty levels that are spread over fewer than ten atoms.", "run_times": ["r²SCAN and HSE06 on the channel's crystal in our DFT code (8 atoms): 26 s on 16 vCPUs (Intel Xeon).", "melt, quench and vibrations of the glass with PET-MAD, 6 runs (115 atoms): 2,374 to 3,459 s each on 4 vCPUs (AMD EPYC).", "r²SCAN relaxation of the glass in our DFT code, 6 runs (115 atoms): 113 to 442 s each on 16 vCPUs (AMD EPYC, Intel Xeon).", "levels of the glass in our DFT code, once with HSE06 and twice with dielectric-dependent PBE0, 6 runs (115 atoms): 313 to 863 s each on 16 vCPUs (AMD EPYC, Intel Xeon).", "melt and quench of the insulator on the channel with PET-MAD, 10 runs (229 atoms): 734 to 1,355 s each on 16 vCPUs (AMD EPYC, Intel Xeon).", "r²SCAN relaxation of the stack in our DFT code, 10 runs (229 atoms): 130 to 315 s each on 16 vCPUs (AMD EPYC, Intel Xeon)."]}